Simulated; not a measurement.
{"formula": "LaNi2PtB", "space_group": "Imma", "property": "optical response and colour of a metal", "method": {"name": "r²SCAN", "program": "dft", "known_error": "In our tests on 21 metals, its reflectance near 633 nm missed the measured one by 4 percentage points in the median, but by 19 to 28 in copper, TiN and AuAl₂, and in an earlier test by 38 in VN."}, "notes": ["The spectrum is that of independent particles, without local fields or spin–orbit coupling. The free electrons' damping isn't calculated, but taken as 0.1 eV. The transitions between bands are smeared by 0.1 eV, and their lifetimes, which would smooth peaks and dips, are left out.", "A reflectance is a flat surface's at normal incidence, and the colour is that of its mirror reflection in daylight. They and ε are means over polarisations. The film is free-standing and has that mean ε, and the sunlight is AM1.5G. The sphere is far smaller than the wavelength, and a value for a range is a mean over photon energy.", "r²SCAN misplaces the f levels of La, so the transitions from or to them are unreliable.", "The lowest plasmon is taken as the first energy at which ε₁ rises through zero with an ε₂ under 2, or under 5 if that zero is sharp. The strongest peak of energy loss can lie far higher. Over 8 eV ε₁ often grazes zero, so the plasmon can be many eV wide, and another zero could have counted. Its energy hasn't been tested against measurement."], "values": {"unscreened_plasma_energy_of_free_electrons_eV": 2.14, "least_unscreened_plasma_energy_over_polarisations_eV": 1.94, "polarisation_of_plasmon_and_onset": "along b", "lowest_plasmon_eV": 10.16, "interband_onset_eV": null, "reflectance_percent": {"450 nm": 49, "550 nm": 55, "633 nm": 56, "650 nm": 56}, "permittivity_at_633_nm": {"ε1": -1.7, "ε2": 21}, "interband_ε2": {"0.5 eV": 51, "0.75 eV": 50, "1 eV": 40, "1.25 eV": 31, "1.5 eV": 30, "2 eV": 20, "3 eV": 12, "5 eV": 7.7}, "plasmonic_quality_−ε1/ε2_at_633_nm": 0.08, "colour_CIELAB": {"L*": 78, "a*": 1, "b*": 5, "C*": 5}, "sunlight_absorbed_by_an_opaque_piece_percent": 43, "daylight_through_a_10_nm_film_percent": 25, "width_of_hyperbolic_range_eV": 0.0, "absorption_of_a_small_sphere_in_water_um2_per_um3": {"400 to 700 nm": 17, "700 to 1350 nm": 4.6}, "mean_interband_ε2_from_800_to_2500_nm": 40}, "structure": {"cell": {"a": 4.959, "b": 7.298, "c": 8.658}, "sites": [["La", "4e", 0, 0.25, 0.428], ["Ni", "8g", 0.25, 0.5779, 0.25], ["Pt", "4a", 0, 0, 0], ["B", "4e", 0, 0.25, 0.8566]], "relaxed_in": "r²SCAN", "starting_structure": "a calculated one, made by putting other elements into a structure from the Materials Project or the Crystallography Open Database and relaxing it with the learned potential PET-OMat"}, "ground_state": {"method": "r²SCAN", "program": "dft", "energy_above_hull_meV_per_atom": 43, "magnetic_order": "none"}, "notes_on_the_results": {"notes": ["The free electrons' plasma energy is 2.14 eV (1.9 along a, 2.5 along b and 2.0 along c). The plasmon is given for light polarised along b, where the crystal conducts best. That polarisation's ε₁ first rises through zero at 0.43 eV, but with an ε₂ of 52 that is too damped to count as a plasmon. The lowest zero that is sharp, or has little loss, is the plasmon at 10.16 eV.", "For light polarised along b, the ε₂ of the transitions between bands is already over 1 at 0.3 eV, the lowest energy that is looked at, so no onset is given. A clear window, in which it stays under 1 just above the plasmon, is looked for only where the plasmon lies under 5 eV.", "At 633 nm, by axis, ε is −3.5 + 23i along a, −6.1 + 23i along b and 4.4 + 18i along c. Depending on the polarisation, it reflects 59% along a, 61% along b and 49% along c, a contrast of 12 points.", "The absorption of a small sphere of it in water has no strong, clear peak between 0.5 and 5 eV, but rises to 61 μm² per μm³ by 5 eV. The sphere's plasmon needs ε₁ near −3.5 and a small ε₂.", "From 3.67 eV to 5.08 eV, ε₁ is negative for one polarisation and positive for another, and that is the widest of several such stretches. But to count as hyperbolic it has to be larger in size than ε₂ in both, and no such range is 0.05 eV wide. Within that stretch it comes nearest at 4.36 eV, where ε is 1.8 + 7.9i along a, −1.5 + 9.0i along b and −0.36 + 9.2i along c."]}, "run_times": {"this_property": ["r²SCAN single point with independent-particle optics (10 atoms, 360 k-points, 171 bands, k·p interpolation between the k-points): 2.8 min on 4 vCPUs (AMD EPYC)."]}}